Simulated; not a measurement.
{"formula": "Ag3BiSe4", "space_group": "I-42m", "property": "electron–phonon coupling and superconductivity", "method": {"name": "Harmonic phonons and their coupling to the electrons by linear response in r²SCAN, without spin–orbit coupling, and then the isotropic Eliashberg equations, with an assumed μ* of 0.13, the conventional value (arXiv:cond-mat/9604124), which we take at the phonons' root mean square energy", "program": "dft", "known_error": "In our tests on 39 superconductors it gave 0.3 to 5.5 times the measured transition temperature, and typically 1.3 times, on 20 its λ was typically 1.5 times the value inferred from experiment, and a few metals that hardly superconduct, or don't, got transitions of up to 12 K."}, "notes": ["The mesh of phonons stands for a supercell 12 Å wide. The electrons' smearing of 0.4 eV, with which the phonons were calculated, can hide a weak charge-density wave. For the sums over the Fermi surface, the phonons and their coupling were interpolated onto a much denser mesh.", "Spin–orbit coupling is left out, which may matter with Bi.", "Our own script gets the gap at 0 K, which is Δ and not 2Δ, from the isotropic transition by Mitrović's fit, the coherence length from that gap, and the penetration depth from λ and the plasma energy, as means over directions for a crystal without defects."], "caution": "Some of these results are doubtful; see the notes after them.", "values": {"electron_phonon_coupling_lambda": 0.55, "lambda_by_the_element_that_moves": {"Ag": 0.24, "Bi": 0.08, "Se": 0.22}, "three_lowest_branches_share_of_lambda_percent": 28, "most_strongly_coupled_share_of_the_zone_that_gives_half_of_lambda_percent": 42, "superconducting_temperature_K": 0.59, "superconducting_temperature_at_other_mu_star_K": {"0.10": 0.94, "0.16": 0.34}, "superconducting_temperature_anisotropic_K": 0.69, "superconducting_temperature_by_mcmillans_formula_K": 0.73, "superconducting_temperature_by_allen_and_dynes_formula_K": 0.75, "superconducting_gap_meV": 0.09, "london_penetration_depth_nm": 120, "coherence_length_nm": 490, "sommerfeld_coefficient_with_phonon_enhancement_mJ_per_K2_per_mol_of_formula_units": 13, "states_of_both_spins_at_fermi_level_per_eV_per_atom": 0.45, "plasma_energy_eV": 2.1, "root_mean_square_fermi_speed_1e6_m_per_s": 0.33, "coupling_weighted_logarithmic_mean_phonon_energy_meV": 5.7, "coupling_weighted_root_mean_square_phonon_energy_meV": 9.6, "lambda_times_mean_square_phonon_energy_meV2": 50, "phonon_energy_below_which_half_of_lambda_lies_meV": 4.5, "highest_phonon_energy_meV": 21}, "structure": {"cell": {"a": 6.072, "c": 12.057}, "sites": [["Ag", "2a", 0, 0, 0], ["Ag", "4d", 0, 0.5, 0.25], ["Bi", "2b", 0, 0, 0.5], ["Se", "8i", 0.2429, 0.2429, 0.1294]], "relaxed_in": "r²SCAN+rVV10", "starting_structure": "a calculated one from the Alexandria database"}, "ground_state": {"method": "r²SCAN+rVV10", "program": "dft", "energy_above_hull_meV_per_atom": 148, "magnetic_order": "none"}, "notes_on_the_results": {"notes": ["The values aren't for the structure given, but for the one to which it relaxes again in r²SCAN without dispersion forces, where its volume is 1.9% larger.", "The anisotropic transition temperature is from equations that let the gap vary over the Fermi surface, and follow the density of states away from the Fermi level. At a quarter of that temperature, the middle 90% of the states at the Fermi level have gaps of 0.065 to 0.122 meV, a spread of 57% of their mean. With a transition under 1 K, that spread is unsure, and isn't among the values.", "With an eighth of the points on the mesh for the Fermi surface, λ comes out within 1%, and the transition within 0.1 K. The full mesh's density of states is within 3% of the converged one. The phonons' own mesh wasn't refined. The phonons were calculated directly at none of the wavevectors that would double the primitive cell, so an instability there could be missed.", "The remaining notes are on the crystal's structure and ground state.", "Another structure of this formula, one from Alexandria in space group C2/m, lies 121 meV per atom below the crystal."]}, "run_times": {"this_property": ["r²SCAN single point, 2 runs (8 atoms): 12 s (75 k-points) and 22 s (392 k-points) on 4 vCPUs (Intel Xeon).", "r²SCAN relaxation (8 atoms, 200 k-points, 5 steps): 39 s on 4 vCPUs (Intel Xeon).", "r²SCAN DFPT electron–phonon coupling with its ground state, Boltzmann resistivity and Eliashberg equations (8 atoms, 243 k-points, 9-point q-mesh, 4,608-point fine k- and q-mesh): 21 min on 60 vCPUs (Intel Xeon).", "Together these used 21 vCPU-hours."]}}